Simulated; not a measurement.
{"formula": "Cs2LiAlBr6", "space_group": "Fm-3m", "property": "Bader charges", "method": {"name": "r²SCAN+rVV10, with Bader's analysis of the density", "program": "our DFT code", "known_error": "In our tests on over 100 crystals, our DFT code's and VASP's mean charges of an element differed by 0.01 e in the median, and by about 0.3 e at most, in perchlorates, where our DFT code's match a calculation with all the electrons."}, "notes": ["A Bader charge is not an oxidation state: in a salt it's usually smaller, and in an alloy it also counts how the atoms share the space.", "Our own script averages the atoms' charges, and gives any maximum of the density on a bond between two like atoms of a non-metal or metalloid to those atoms.", "The remaining notes are on the crystal's structure and ground state.", "The gap of a halide in r²SCAN+rVV10 is typically 25 to 35% too narrow, by our tests."], "values": {"mean_charges_e": {"Cs": 0.85, "Li": 0.92, "Al": 2.36, "Br": -0.83}, "mean_basin_volumes_Å3": {"Cs": 35.4, "Li": 4.1, "Al": 5.1, "Br": 36.0}}, "structure": {"cell": {"a": 10.577}, "sites": [["Cs", "8c", 0.25, 0.25, 0.25], ["Li", "4a", 0, 0, 0], ["Al", "4b", 0.5, 0.5, 0.5], ["Br", "24e", 0.2618, 0, 0]], "relaxed_in": "r²SCAN+rVV10", "starting_structure": "a calculated one from the Alexandria database"}, "ground_state": {"method": "r²SCAN+rVV10", "program": "our DFT code", "energy_above_hull_meV_per_atom": 31, "magnetic_order": "none"}, "run_times": {"this_property": ["Our DFT code, r²SCAN+rVV10 single point with Bader charges (10 atoms, 5×5×5 k-mesh): 12 s on 4 vCPUs (Intel Xeon)."]}}